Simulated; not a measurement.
{"material": "Pd₅Bi₂ with Pt on 6 of 20 Pd sites and Zn on 2 of 8 Bi sites", "family": "alloyed compounds of solder joints and wire bonds", "design": {"compound": "Pd5Bi2", "pad_additive": "Pt", "pad_percent": 30, "solder_additive": "Zn", "solder_percent": 30}, "formula": "Pd7Pt3Bi3Zn", "started_from": "a structure of the plain compound from a list of calculated crystals, which a learned potential may have relaxed", "space_group_of_that_start": "C2/m", "method": "r²SCAN, at 0 K, with the cell and atoms relaxed and without spin–orbit coupling", "check_against_measurements": {"summary": "For plain compounds the change of volume passed its check against diffraction, where differences between two missed by 1.6 percentage points (root mean square, 106 crystals), or 2.1 for those of Fe and Co (19). So did an additive's effect on it in alloys without Fe or Co, missing by 0.8 in 10 series. The heat was compared with calorimetry on 52 crystals, and on 11 additions, whose effects it missed by 3.7 kJ for each mole of atoms, against a bar of 2.5, and the energy above rivals is unchecked.", "properties": {"change of volume": {"bar": "missed, with an error in an additive's effect of 1.01 percentage points in alloys with Fe or Co, the only ones that missed, against a bar of 1 and 1.7 for predicting no change", "least_change_taken_as_resolved": "2.2 percentage points"}, "heat of reaction": {"bar": "missed, with an error in a change of 11 kJ for each mole of atoms, against a bar of 8 and 27 for predicting no change", "least_change_taken_as_resolved": "11.1 kJ/mol of atoms"}}}, "warnings": "The compound is in the lowest of the ordered structures that were tried, which isn't always the one that is known, and it may form only when hot or under pressure. Most measured compounds of Cu, Ni, Fe and Co give out more heat than is calculated, so a positive heat needn't mean that one doesn't form. The rivals are the elements and a list of binary compounds, calculated in the same way, with no solid solutions or ternary compounds. Phonons aren't tested.", "volume_change_on_forming_from_the_solid_elements_percent": -11.59, "heat_of_formation_kJ_per_mole_of_atoms": -22.63, "energy_above_its_rivals_kJ_per_mole_of_atoms": 6.04, "rivals_lowest_mixture_by_shares_of_the_atoms": {"Pd5Bi2": 0.7, "Pt3Zn": 0.257, "PtBi": 0.029, "PtZn": 0.014}, "largest_move_of_an_atom_on_relaxing_angstrom": 0.81, "largest_strain_of_the_cells_shape_percent": 1.9, "passes_the_test_of_stability": false, "test_of_stability": "On relaxing, no atom moves by over 0.6 Å and the cell's shape strains by at most 12%. The crystal also lies at most 5 kJ for each mole of atoms above its rivals, or, if the compound without additives already lies above its own rivals, at most 5 kJ more than that.", "volume_cubic_angstrom_per_atom": 17.387, "density_g_per_cm3": 13.797, "structure_before_relaxing": {"cell_angstrom": [[7.6274, 0.0, 0.0], [-2.5877, 7.2954, 0.0], [-0.6434, -1.1398, 8.7697]], "symbols": ["Bi", "Zn", "Bi", "Bi", "Pt", "Pt", "Pd", "Pd", "Pd", "Pd", "Pd", "Pd", "Pd", "Pd", "Zn", "Bi", "Bi", "Bi", "Pt", "Pt", "Pt", "Pt", "Pd", "Pd", "Pd", "Pd", "Pd", "Pd"], "fractional_positions": [[0.55267, 0.75148, 0.84793], [0.44733, 0.24852, 0.15207], [0.01727, 0.75605, 0.11334], [0.98273, 0.24395, 0.88666], [0.83346, 0.37856, 0.145], [0.41755, 0.87245, 0.10601], [0.16654, 0.62144, 0.855], [0.58245, 0.12755, 0.89399], [0.6246, 0.6246, 0.1246], [0.3754, 0.3754, 0.8754], [0.31144, 0.50304, 0.59276], [0.68856, 0.49696, 0.40724], [0.76872, 0.50253, 0.86438], [0.23128, 0.49747, 0.13562], [0.05267, 0.25148, 0.34793], [0.94733, 0.74852, 0.65207], [0.51727, 0.25605, 0.61334], [0.48273, 0.74395, 0.38666], [0.33346, 0.87856, 0.645], [0.91755, 0.37245, 0.60601], [0.66654, 0.12144, 0.355], [0.08245, 0.62755, 0.39399], [0.1246, 0.1246, 0.6246], [0.8754, 0.8754, 0.3754], [0.81144, 0.00304, 0.09276], [0.18856, 0.99696, 0.90724], [0.26872, 0.00253, 0.36438], [0.73128, 0.99747, 0.63562]]}, "structure_after_relaxing": {"cell_angstrom": [[7.6653, 0.001, -0.102], [-2.5989, 7.26, -0.0559], [-0.7653, -1.2428, 8.7735]], "symbols": ["Bi", "Zn", "Bi", "Bi", "Pt", "Pt", "Pd", "Pd", "Pd", "Pd", "Pd", "Pd", "Pd", "Pd", "Zn", "Bi", "Bi", "Bi", "Pt", "Pt", "Pt", "Pt", "Pd", "Pd", "Pd", "Pd", "Pd", "Pd"], "fractional_positions": [[0.55024, 0.75172, 0.84935], [0.47928, 0.24745, 0.13577], [0.03379, 0.76238, 0.1231], [0.99019, 0.24876, 0.89236], [0.83879, 0.37999, 0.14858], [0.42588, 0.88309, 0.11009], [0.16754, 0.61908, 0.86279], [0.59288, 0.1305, 0.89369], [0.62315, 0.61992, 0.12299], [0.38105, 0.37436, 0.87762], [0.29843, 0.48815, 0.57934], [0.65636, 0.48298, 0.39386], [0.77414, 0.51367, 0.86788], [0.23921, 0.41024, 0.17037], [0.02363, 0.25407, 0.36239], [0.94593, 0.74647, 0.65151], [0.50829, 0.24969, 0.60834], [0.46812, 0.74004, 0.37803], [0.32867, 0.87866, 0.64077], [0.90754, 0.36757, 0.60543], [0.66526, 0.12196, 0.35105], [0.07695, 0.62047, 0.39013], [0.11632, 0.12486, 0.62076], [0.87657, 0.87776, 0.37626], [0.84255, 0.01564, 0.10545], [0.20139, 1.01174, 0.92022], [0.26389, 0.09268, 0.32858], [0.72395, 0.9861, 0.63332]]}, "additives_sites": "One ordered arrangement, the lowest that the learned potential PET-MAD found on relaxing candidates. It also gave the starting volume.", "run_times": ["search of arrangements with the learned potential PET-MAD (28 atoms): 159 s on 16 vCPUs (Intel Xeon).", "r²SCAN relaxation of the cell (28 atoms): 1,231 s on 16 vCPUs (AMD EPYC).", "r²SCAN relaxation of the cell (28 atoms): 1,555 s on 60 vCPUs (Intel Xeon).", "r²SCAN bands in the DFT code (28 atoms): 226 s on 60 vCPUs (Intel Xeon)."]}